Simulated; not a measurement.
{"formula": "KLi4NbO5", "space_group": "P-1", "property": "point defect", "of": {"defect": "F on O's site", "site": ["O", "2i", 0.474, 0.1649, 0.7785]}, "method": {"name": "HSE06 supercell at one k-point, with the atoms held where r²SCAN left them after a search in PBEsol, and corrected for its size", "program": "VASP 6.6.1, with our DFT code for the band gap and the permittivities, and pydefect 0.10.1 for the correction"}, "notes": ["Only the nearest neighbours are listed, so longer bonds may be left out.", "In such a compound of Nb, HSE06's gap may be too wide as well as too narrow, and the levels' depths err with it.", "The remaining notes are on the crystal's structure and ground state.", "In a wide-gap oxide of Ti, V, Nb, Ta, Mo or W, the gap in r²SCAN is typically 0 to 15% below the measured edge of absorption, by our tests."], "caution": "Some of these results are doubtful; see the notes after them.", "structure": {"cell": {"a": 5.774, "b": 5.886, "c": 8.212, "alpha": 88.22, "beta": 79.08, "gamma": 60.74}, "sites": [["K", "2i", 0.1139, 0.237, 0.0829], ["Li", "2i", 0.0952, 0.6107, 0.4159], ["Li", "2i", 0.1603, -0.0018, 0.3788], ["Li", "2i", 0.3859, 0.6637, 0.1142], ["Li", "2i", 0.4079, 0.3956, 0.602], ["Nb", "2i", 0.3558, 0.9396, 0.6988], ["O", "2i", 0.0221, 0.8158, 0.2257], ["O", "2i", 0.2408, 0.7562, 0.553], ["O", "2i", 0.2799, 0.2351, 0.4659], ["O", "2i", 0.424, 0.7125, 0.869], ["O", "2i", 0.474, 0.1649, 0.7785]], "relaxed_in": "r²SCAN", "starting_structure": "a calculated one from the Materials Project"}, "values": {"host_band_gap_eV": 5.59, "stable_charges": [1, 0], "transition_levels": [{"charges": "+1/0", "above_valence_band_eV": 4.2, "below_conduction_band_eV": 1.4}]}, "ground_state": {"method": "r²SCAN", "program": "our DFT code", "energy_above_hull_meV_per_atom": 0, "magnetic_order": "none"}, "notes_on_the_results": {"notes": ["Charges from +1 to −1 were calculated, in a supercell of 88 atoms whose images lie 10.3 Å apart. There, at one mean-value k-point, away from Γ, VASP relaxed twelve defect structures with PBEsol, and then, with r²SCAN, the best at each charge that the defect held. A relaxation stops, often at its first step in the second functional, once it is predicted to gain under 4 meV more in the first or 8 meV in the second, and that gain is counted. One that runs out of steps may have up to 50 meV left. The size correction (after Kumagai and Oba) uses a static permittivity of 9.7 to 13.5 by axis. Of three sites it is on the one that is lowest at a charge of +1, by 0.09 and 0.21 eV in PBEsol. Its other charges were started only there, and on another site its levels may differ. Of the five sites that O has, only three were calculated.", "VASP then ran HSE06 on two of the defect's structures and on the perfect cell, with the atoms held. Those are the states that were stable in r²SCAN or might become so, and the hybrid hasn't tested any other charge. The valence-band top is the perfect cell's highest level, moved by r²SCAN's step from its k-point to the true top, and the gap of 5.6 eV is HSE06's by our DFT code.", "As the Fermi level rises through the gap, the defect's charge goes from +1 to 0. (+1/0) lies 4.20 eV above the valence-band top and 1.40 eV below the conduction-band bottom. No negative state was found to be stable in the gap.", "Counting from the valence-band top, the study from r²SCAN's energies, in the same gap, has (+1/0) at 4.32 eV.", "At a charge of +1, it has 3 Li at 1.88 to 2.10 Å and 1 Nb at 2.24 Å, where O had 3 Li at 1.89 to 2.03 Å and 1 Nb at 1.94 Å. At a charge of 0, with one unpaired electron and 85% of the atoms' spin on one Nb, it has 3 Li at 1.82 to 2.08 Å and 1 Nb at 2.26 Å, where O had 3 Li at 1.89 to 2.03 Å and 1 Nb at 1.94 Å.", "At a charge of −1 the extra electrons spread widely from each of the search's usual starting structures that settled in PBEsol, whose conduction band lies too low. So four distorted starting structures were relaxed again at a k-point where that band lies 0.07 eV higher. None gave a settled structure with those electrons localised in the gap. A DX centre isn't ruled out."], "on_the_method": {"known_error": "Twenty donors' levels were 0.13 eV from measured ones on average, but the eight deeper than 0.1 eV were 0.3 off and the worst 1.2."}}, "run_times": {"this_property": ["Our DFT code, r²SCAN single point (22 atoms, 48 k-points): 10 s on 4 vCPUs (AMD EPYC).", "Our DFT code, HSE06 single point with band energies (22 atoms, 24 k-points, bands at 5 k-points): 2.1 min on 16 vCPUs (AMD EPYC).", "Our DFT code, r²SCAN single point with band energies (22 atoms, 75 k-points, bands at 4 k-points): 7 s on 16 vCPUs (AMD EPYC).", "Our DFT code, r²SCAN DFPT Γ-point phonons, permittivity and Born charges with their ground state (22 atoms, 48 k-points, further k-points of its own for the field's response): 42 s on 16 vCPUs (AMD EPYC).", "pydefect, finite-size charge corrections, 13 runs: 2 to 3 s each on 4 vCPUs, summing to 32 s.", "Its runs, timed or not, include those on the perfect crystal, and the semilocal search for the defect's structures."]}}